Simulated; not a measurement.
{"material": "amorphous As₆Se₈₇Te₇", "nominal_atomic_percent": {"As": 6.0, "Se": 87.0, "Te": 7.0}, "how_its_cells_were_made": "A learned potential (a NEP) cooled 6 melts of about 100 atoms (starting temperature 1200 K) at 0.7 K/ps, under 0.3 GPa, and another, PET-MAD, annealed them. VASP, in r²SCAN+rVV10 without spin, then relaxed each glass's atoms and volume at 0 K. The melts were cooled under a load, which was chosen to bring six trial glasses near their measured densities. So fast a quench leaves more disorder than a real glass has, and the composition may really crystallise or unmix.", "cell": "Number 1 of 6. One cell's values scatter about the glass's.", "atoms_in_the_cell": {"As": 6, "Se": 87, "Te": 7}, "structure": {"method": "A learned potential's quench, last relaxed in r²SCAN+rVV10 by our DFT code.", "cubic_cell_side_angstrom": 14.72, "positions_angstrom": {"As": [[10.64, 2.87, 11.0], [4.2, 0.82, 7.05], [14.17, 7.48, 5.71], [8.02, 10.86, 12.2], [4.52, 10.81, 10.45], [11.24, 10.94, 4.89]], "Se": [[9.36, 0.85, 7.07], [12.04, 9.11, 0.19], [13.91, 0.92, 1.78], [11.54, 13.11, 5.9], [13.23, 10.85, 10.86], [13.96, 4.72, 13.36], [4.57, 0.83, 1.76], [6.84, 13.54, 9.66], [7.02, 5.44, 12.0], [5.89, 7.25, 3.5], [5.96, 4.16, 0.54], [1.31, 2.41, 0.03], [2.94, 1.41, 13.31], [12.04, 12.23, 12.35], [10.62, 2.28, 13.36], [5.72, 5.19, 4.62], [11.15, 12.18, 8.01], [3.26, 4.33, 2.41], [13.54, 5.58, 8.29], [9.89, 11.81, 10.92], [0.29, 3.31, 4.45], [1.63, 12.17, 2.99], [4.93, 13.25, 1.43], [10.6, 6.79, 10.1], [1.69, 12.69, 13.27], [8.33, 2.18, 10.47], [3.85, 7.23, 11.73], [5.09, 14.23, 11.08], [0.4, 8.97, 7.37], [7.87, 4.17, 1.92], [8.96, 6.57, 5.32], [4.16, 2.64, 8.68], [3.68, 7.45, 0.57], [8.19, 11.0, 3.34], [3.63, 9.29, 5.73], [8.5, 7.72, 9.66], [5.15, 5.64, 10.58], [1.75, 5.13, 4.04], [10.37, 11.59, 2.73], [0.98, 3.06, 10.5], [1.87, 12.36, 9.45], [0.91, 14.02, 4.21], [3.74, 7.98, 2.92], [12.31, 6.95, 1.22], [11.59, 1.55, 7.65], [4.66, 12.32, 12.4], [5.28, 5.78, 6.9], [13.75, 2.98, 11.82], [5.06, 12.43, 7.0], [7.19, 13.02, 4.0], [1.86, 0.39, 7.53], [1.7, 14.63, 11.99], [14.18, 8.79, 3.62], [11.01, 3.39, 4.51], [1.4, 13.11, 6.41], [10.77, 5.64, 0.07], [13.6, 10.95, 4.33], [11.99, 8.11, 6.49], [3.36, 4.52, 7.52], [9.0, 14.02, 10.42], [0.48, 9.16, 14.13], [7.55, 14.37, 13.83], [8.85, 9.28, 7.91], [2.46, 7.84, 7.12], [10.83, 7.61, 4.45], [7.25, 13.02, 6.35], [8.81, 6.24, 1.32], [12.14, 0.2, 3.14], [5.44, 8.97, 11.78], [2.14, 4.56, 0.36], [0.35, 7.99, 12.02], [11.81, 1.0, 9.92], [2.24, 10.18, 10.32], [9.05, 8.78, 12.83], [13.2, 6.67, 12.26], [13.41, 0.12, 14.34], [5.76, 1.44, 3.68], [10.5, 1.83, 2.76], [5.24, 10.09, 7.27], [4.01, 2.18, 5.08], [6.71, 3.42, 13.17], [3.96, 12.22, 3.3], [2.79, 9.41, 14.37], [7.63, 8.38, 6.12], [8.15, 2.75, 6.57], [14.13, 12.6, 14.17], [9.72, 9.25, 0.34]], "Te": [[7.82, 4.05, 8.84], [13.79, 12.19, 8.76], [0.04, 3.4, 8.11], [10.97, 4.86, 8.42], [12.95, 4.76, 3.74], [10.13, 14.63, 14.17], [8.11, 12.0, 14.57]]}}, "density": {"method": "The volume that VASP's r²SCAN+rVV10 gave after the learned potential's quench.", "known_error": "It was about 4% under the measured density in 32 chalcogenide glasses and films.", "g_per_cm3": 4.28}, "thermal_conductivity": {"method": "Calculated by the harmonic theory of Allen and Feldman, in r²SCAN+rVV10 without spin, by our plane-wave PAW DFT code. That relaxed the cell's atoms again at its volume, to 0.003 eV/Å, and found its force constants by perturbation theory, at 300 eV and Γ. They were interpolated to 4×4×4 wavevectors, with the long-ranged forces of the Born charges. A mode's diffusivity sums its couplings to the others by the heat flux, and we gave that sum's delta function a Gaussian's standard deviation of 0.33 meV, which is four spacings of the lower half of the modes. The modes have Bose–Einstein statistics, and the structure is frozen at every temperature. Anharmonicity, the long free paths of sound waves, any electrons' heat and a film's interfaces are left out.", "known_error": "It usually reads low, and it failed its check on changes. For about 35 chalcogenide glasses and films at room temperature, it gave a median of about 0.75 of the measured value, and 0.6 to 1.15 for eight in ten. Most bulk selenides read about 0.7, as did Ge₂Sb₂Te₅, the best-measured film, while one laboratory's films and two Te-rich glasses mostly read high. It followed the changes among bulk Ge–Ga–Se glasses, but among like tellurides it did worse than assuming none. Other temperatures are unchecked, and many such glasses soften or crystallise below 600 K.", "at_300_k_w_per_m_k": 0.125, "along_x_y_and_z_at_300_k_w_per_m_k": [0.14, 0.123, 0.114], "by_temperature_w_per_m_k": {"100 K": 0.116, "150 K": 0.122, "200 K": 0.124, "250 K": 0.125, "300 K": 0.125, "400 K": 0.126, "500 K": 0.126, "600 K": 0.127}}, "dielectric_response": {"method": "Perturbation theory in r²SCAN+rVV10 by our DFT code, on one shifted k-point, with the ions' part from the harmonic modes at Γ. One soft mode can dominate that part in a cell.", "known_error": "These weren't checked against measurements, and defect levels in a quenched cell's gap can inflate them. In 99 chalcogenide cells the electronic constant was a median 6% above that of a method in VASP, and the static one 9%.", "electronic_dielectric_constant": 7.85, "static_dielectric_constant": 11.3, "mean_born_charges_e": {"As": 1.63, "Se": -0.19, "Te": 1.01}}, "run_times": ["r²SCAN+rVV10 relaxation, perturbation theory with a field and Allen–Feldman sums in our DFT code (100 atoms): 1,459 s on 16 vCPUs (AMD EPYC)."]}